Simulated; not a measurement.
{"formula": "MgGeO3", "space_group": "Pbca", "property": "point defect", "of": {"defect": "Cl on O's site", "site": ["O", "8c", 0.0335, 0.6871, 0.4853]}, "method": {"name": "r²SCAN supercell at one k-point, searched from several starting structures in PBEsol, relaxed in VASP, given its energies by single points in our DFT code, corrected for its size, and set against HSE06's band edges", "program": "VASP 6.6.1 for the supercells' structures, with our DFT code for their energies, our DFT code for the band edges and the permittivity, and pydefect 0.10.1 for the correction", "known_error": "Twenty donors' levels were 0.15 eV from measured ones on average, but the seven deeper than 0.1 eV were 0.4 off and the worst 1.4; formation energies were 0.5 eV off for Schottky and Frenkel pairs, nearly all in halides, and a like calculation of neutral oxygen vacancies was 0.8 eV off. All those tests but the oxygen vacancies' had VASP's energies for the supercells, and not our DFT code's. The cells weren't relaxed again in our DFT code, which would usually change the energies only slightly."}, "notes": ["The remaining notes are on the crystal's structure and ground state.", "A real form can lie above another if it is made at high pressure or temperature. DFT can also misrank two forms, as r²SCAN puts rutile above anatase, and hcp Co above bcc.", "The gap in r²SCAN is typically 20 to 30% too narrow, by our tests."], "caution": "Some of these results are doubtful; see the notes after them.", "structure": {"cell": {"a": 5.344, "b": 18.852, "c": 8.947}, "sites": [["Mg", "8c", 0.1506, 0.1233, 0.1569], ["Mg", "8c", 0.1583, 0.1222, 0.5115], ["Ge", "8c", 0.0406, 0.7293, 0.6547], ["Ge", "8c", 0.1939, 0.0278, 0.8398], ["O", "8c", 0.0195, 0.6791, 0.1596], ["O", "8c", 0.0335, 0.6871, 0.4853], ["O", "8c", 0.1283, 0.5557, 0.678], ["O", "8c", 0.1616, 0.1931, 0.7085], ["O", "8c", 0.1696, 0.5696, 0.988], ["O", "8c", 0.184, 0.5647, 0.3379]], "relaxed_in": "r²SCAN", "starting_structure": "a calculated one from the Materials Project"}, "values": {"host_band_gap_eV": 4.99, "stable_charges": null, "transition_levels": [{"charges": "+1/0", "above_valence_band_eV": null, "below_conduction_band_eV": null}, {"charges": "0/-1", "above_valence_band_eV": null, "below_conduction_band_eV": null}], "formation_energy_with_fermi_level_at_valence_band_top_eV": {"+1": -1.65, "0": null, "-1": 6.67}, "formation_energy_with_fermi_level_in_mid_gap_eV": 0.85, "growth_for_these_energies": {"favours_the_defect": "most", "chemical_potentials_from_elements_at_0_K_eV": {"Cl": -1.47, "O": -2.73}, "in_equilibrium_with": ["elemental Ge", "solid GeO₂ from the Materials Project", "solid MgCl₂ from the Materials Project"]}, "unpaired_electrons": {"+1": 0, "0": 1, "-1": 0}}, "ground_state": {"method": "r²SCAN", "program": "our DFT code", "energy_above_hull_meV_per_atom": 6, "magnetic_order": "none"}, "notes_on_the_results": {"notes": ["Charges from +1 to −1 were calculated, in a supercell of 160 atoms whose images lie 10.4 Å apart. There, at one mean-value k-point, away from Γ, VASP relaxed 14 defect structures with PBEsol, and then, with r²SCAN, the best at each charge that the defect held. A relaxation stops, often at its first step in the second functional, once it is predicted to gain under 4 meV more in the first or 8 meV in the second, and that gain is counted. One that runs out of steps may have up to 50 meV left. The size correction (after Kumagai and Oba) uses a static permittivity of 7.6 to 8.0 by axis. Of three sites it is on the one that is lowest at a charge of +1, by 0.58 and 1.03 eV in PBEsol. Its other charges were started only there, and on another site its levels may differ. Of the six sites that O has, only three were calculated.", "Aligned by the mean electrostatic potential, HSE06's valence-band top lies 0.84 eV below r²SCAN's, and its conduction-band bottom 0.31 eV above r²SCAN's, whose gap is 3.84 eV with the supercell's settings. Unless it is said below, a deep level stays put while those edges move, so its depth changes by that edge's shift.", "The formation energies and levels are from single points in our DFT code with r²SCAN, at the same k-point, on the structures that VASP relaxed: the perfect cell's and the defect's at charges of +1, 0 and −1, and also as the trapped electron distorts it. The elements' energies are our DFT code's too, as the chemical potentials are. The structures, the spins, the orbitals that decide which states count and the relaxation that follows a capture are VASP's. So are r²SCAN's own gap and band edges above.", "The charges' crossing (+1/−1) lies 4.16 eV above the valence-band top.", "At a charge of +1, it has 2 Mg at 2.44 Å, 1 Ge at 2.44 Å and 3 O at 2.79 to 2.94 Å, where O had 1 Ge at 1.71 Å, 2 Mg at 2.01 to 2.06 Å and 3 O at 2.58 to 3.03 Å, and lies 0.4 Å off the site, and one Ge atom has moved 0.9 Å away from the defect's site. At a charge of −1, it has 2 Mg at 2.38 to 2.44 Å, 1 Ge at 2.60 Å and 1 O at 2.86 Å, where O had 1 Ge at 1.71 Å, 2 Mg at 2.01 to 2.06 Å and 1 O at 2.97 Å, and lies 0.4 Å off the site, and one O atom has moved 1.5 Å off its site. At a charge of 0 the defect has the localised electron. 35% of its orbital is on one Ge, with 48% in all on four O nearby. The Ge's 4 bonds to O, of 1.73 to 2.06 Å, lengthen by between 0.05 and 0.36 Å, and its bond to Cl, of 2.44 Å, lengthens by 0.08 Å. The Ge moves 0.19 Å relative to those neighbours. Another bond of 2.93 Å, between two Ge, shortens by 0.27 Å.", "The following capture's numbers are only for information, and aren't settled, since the energy of one of its two charges isn't. At a charge of 0 the defect can capture a hole from the valence-band top, which frees 4.06 eV. The atoms then move, by 4.3 amu^½ Å in mass-weighted distance, and give 1.93 eV to phonons, so the emission peaks at 2.13 eV. Of that relaxation, 0.24 eV is the correction for the cell's size, mostly for the ions' polarisation beyond it. The motion and its forces are only those within the cell. By the forces that set off that motion, the phonons' mean energy is 57 meV, and so the Huang–Rhys factor is 34. That makes the band 0.78 eV wide at half its height in the cold, and 0.87 eV at 300 K. The two states' parabolas cross 0.59 eV up, which is the classical barrier to capture without light. Any error in HSE06's gap passes into these energies.", "At a charge of 0 the electron is loosely trapped. In our tests such ones came out up to 1.1 eV deeper than in HSE06, so that charge's energy and levels aren't settled.", "These numbers aren't settled, and are only for information. The charges that came out stable are +1, 0 and −1. With the Fermi level at the valence-band top, the formation energy came out at 2.41 eV at a charge of 0. A localised carrier's energy is from an orbital of the distorted cell without it, and moves with its band edge from r²SCAN to HSE06. Counted from the valence-band top, the runs put the level (+1/0) at 4.06 eV and the level (0/−1) at 4.26 eV.", "Cl₂ and O₂ are taken as no richer than at 1000 K and 1 bar, and all else is at 0 K. With the Fermi level less than 1.65 eV above the valence-band top its energy is below zero, so it would form until it had pushed the Fermi level back. The supercell's shape and volume were held, and the strain around this Cl reaches its images, so the formation energies may be too high or too low.", "Only the nearest neighbours are listed, so longer bonds may be left out. HSE06 often makes so wide a gap too narrow, by a few tenths of an eV or, in the widest, by over 2 eV, so levels may lie further from one edge or both than is given, and one just inside the true gap may be missed. The edges' error also passes into the formation energies of charged states, and of those with a shallow or localised carrier.", "The remaining notes are on the crystal's structure and ground state.", "The crystal lies 6 meV per atom above another structure of this formula, a measured one (COD 9000963) in space group C2/c."]}, "run_times": {"this_property": ["Our DFT code, r²SCAN single point (80 atoms, 12 k-points): 13 s on 16 vCPUs (AMD EPYC).", "Our DFT code, r²SCAN single point, 5 runs (160 atoms, 1 k-point): from 76 s (charged cell) to 13 min on 4 vCPUs (Intel Xeon), summing to 23 min.", "Our DFT code, HSE06 single point (80 atoms, 8 k-points): 3.9 min on 32 vCPUs (AMD EPYC).", "Our DFT code, r²SCAN single point with band energies (80 atoms, 24 k-points, bands at 4 k-points): 32 s on 16 vCPUs (AMD EPYC).", "Our DFT code, r²SCAN single point with band energies (80 atoms, 24 k-points, bands at 12 k-points): 5.2 min on 4 vCPUs (Intel Xeon).", "Our DFT code, r²SCAN DFPT Γ-point phonons, permittivity and Born charges with their ground state (80 atoms, 12 k-points, further k-points of its own for the field's response): 18 min on 16 vCPUs (Intel Xeon).", "pydefect, finite-size charge corrections, 17 runs: 2 to 6 s each on 4 vCPUs, summing to 50 s.", "Its runs, timed or not, include those on the perfect crystal, and any on an element, but not those behind its hull of competing phases."]}}